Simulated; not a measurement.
{"film": "NiSi", "face": "NiSi(111)", "precursor": "Ni(acac)2", "co_reactants": ["Si2H6"], "abbreviations": {"Hacac": "acetylacetone (enol), C5H8O2", "acac": "acetylacetonate, C5H7O2"}, "about": "A calculated cycle of thermal atomic layer deposition (ALD), in growth on one face of the film itself, so it says nothing of nucleation on another material. Its values are calculated, and use a measurement only where they say so. The precursor and the process may never have been tried, and volatility wasn't calculated. * marks an adsorbed species, (g) a gas and (s) a solid. Formulas show which atoms are joined, and no multiple bonds.", "caveat": "In rev-vdW-DF2's tests of this slab with Cl, CO and an adatom, a finer k-mesh than the energies' moved an energy of adsorption by up to 0.01 eV (0.8%), a wider cell (where the site was the same) by 0.009 eV (0.7%), and more held layers by 0.03 eV (2.3%), where the percentages are of those energies' mean size.", "series": ["Thermal ALD on NiSi(111) with Si2H6, in which the metal's precursor changes", "Thermal ALD on NiSi(111) from Ni(acac)2, in which the co-reactant changes", "Thermal ALD from Ni(acac)2 and Si2H6, in which the film or its face changes"], "conditions": "Ni(acac)2 at 10 Pa for 2 s, then Si2H6 at 100 Pa for 10 s, each followed by 5 s in vacuum.", "method": {"slab": "The slab was cut from the crystal at rev-vdW-DF2's lattice (a = 5.156, b = 3.364, c = 5.600 Å), and is 8.2 Å thick, with its lowest 57% of atoms held and Ni and Si outermost. In rev-vdW-DF2 it had the lowest surface energy, by only 1 to 3%, of 39 endings of 9 low-index faces that aren't polar, each in its smallest cell, at chemical potentials midway between those of the film's equilibria with its two neighbouring solids.", "dft": "Plane-wave PAW DFT in our DFT code. Each adsorbed fragment and each step was calculated alone on a slab about 11 to 14 Å wide. Learned potentials proposed poses and paths, and rev-vdW-DF2 gave the structures and the adsorbates' harmonic vibrations. r²SCAN+rVV10, optB88-vdW and RPBE are single points on those. optB88-vdW is close kin to rev-vdW-DF2, so their agreement shows little. RPBE has no dispersion, and can leave a molecule unbound on those structures, which acts as a false barrier to its landing, so its kinetics means little for bulky precursors.", "network": "The steps were listed by rule: the loss of each ligand, the scissions of small fragments, chosen transfers of H and of ligands, and the ways to volatile products. A step outside that list may be faster. A metal complex or silane that any of our cycles doses is taken only in the pose in which it lands, even where a step makes it on the face. Some have a form that is lower by 0.2 to about 2 eV, so such a step can be far too slow. A larger ligand breaks down only by the one or two routes that a rough search with the learned potential PET-MAD found easiest, and takes H in one order. That choice matters: for one Ru precursor, adding other cycles' carbon fragments cut the growth 7 to 600 times, and the precursor's own deposition thousands of times.", "rates": "Harmonic transition-state theory, on the adsorbates' own modes less a saddle's lowest, with those under 50 cm⁻¹ raised to that, and ideal gases with their full entropy. There's no tunnelling, and equivalent paths count once. Diffusion and a molecule's landing in its adsorbed state are assumed to have no barrier. An atom joins or leaves a solid, with no barrier, as a bare adatom. On a flat face a lone one usually lies well above the solid, so the last ligand may leave more easily at a real step or island. A metal atom can also do so with one of the face's O, as at a kink, and in a further run with one halogen. Either can give etching, which may or may not be real. Where DFT's layers of a compound film's own elements, or of Al or Zn, gather into islands, atoms also pass straight between those and the solids, which can speed etching as well as growth, though a step's values are a lone adatom's. Other atoms first have to leave theirs.", "simulation": "Our own mean-field rate equations, with 15 sites a nm² and nothing fitted to measurements, ran from the clean face for up to 100 cycles. Residues can go on building up for thousands, so even a growth that isn't marked as still changing may later fall, or stop. By-products never return, one with a metal, Si or B but no C or H leaves no faster than its vapour pressure in that functional allows (where it isn't also a reactant, and the calculated solids and 100 Pa of O2 can make it up; RPBE's is often many powers of ten above the others', and can give false etching), and the face keeps its structure. In a cycle, residues stay on top and block the face, and a solid that their chemical potentials favour is only noted. The precursor was also run by itself, on the steps that all its cycles on this face share, and once more with its metal's carbides, nitrides, oxides and phosphides free to grow and one atomic layer of the film within reach. Any carbon of its own can also become graphite, with no barrier, in a third such run, and in no other. In those three its own O, and its N except on a nitride, are crowded as its other fragments are. No other solid has a surface of its own, so the model can miss the growth of an oxide that ends a real window. The cycles ended sooner only where they repeated exactly, or were very slow to integrate. Any others are marked as still changing if their deposit varied by over 5% plus 0.005 atoms a nm² in the last 30, unless they swing. A swing's mean can depend on the time steps. The metal and each calculated compound of the film's two elements can grow, with no barrier to nucleation or to mixing, though a bare metal atom reaches a compound only through its pure solid, and one atomic layer of the earlier film can react in each cycle, or in the whole of a reactant's run by itself. Many windows rest on that depth. Si or B that nothing takes up stays adsorbed, so its dose limits itself by assumption. Bare foreign adatoms that are under 1e-20 a site name no solid, unless the face also holds islands of them, or bare carbon chains.", "crowding": "A fragment's binding weakens as in DFT's layers of it, or of one with the same two or more atoms other than H, and steeply beyond the densest, which a small cell can make too sharp for a large ligand. Any other, and NH3, is raised by the layer's spreading pressure times its van der Waals footprint, and if it's volatile by at most its binding. Any attraction in DFT's layers is left out, unless single atoms gather into islands. A gas with a calculated vapour pressure counts as volatile above 1e-4 Pa, a sharp switch that can itself start or stop the growth. Only this cycle's own layers lend their curves, so another cycle on this face may crowd the same fragment differently. A molecule that may lie on top of the layer takes almost no room, so one that evaporates slowly can pile up past a layer. A metal complex's saddle is raised as its reactants are, and any other by the mean of its two sides. There are no hydrogen bonds between unlike species, so NH3 and H2O are hindered too much. In 5678 of our rev-vdW-DF2 calculations of a fragment or a saddle in a layer of another, made after this rule was chosen, the mean rise was 0.52 eV, and 0.80 eV by this rule, whose mean error was 0.50 eV (77% of the rises' mean size). 40% of those layers were of O, CO, Cl or F, and 75% on pure metals. A full layer can jam, since a step's products need their whole size in it, which can give a false lack of growth. Growth can be very sensitive to those sizes: making one residue 7% smaller cut one cycle's a hundredfold, and giving fragments that differ only in H their own sizes, in place of one, moved some onsets by over 200 K, in several functionals alike. The model also assumes that H crowds only H, that bare metal atoms crowd only each other, that a co-reactant's own O, N, halogen, Si, B, Al or Zn species crowd only each other (but for O beside a halide or oxide precursor), and that all the rest crowd each other. In DFT's layers those groups do crowd each other. The assumption stands in for a real layer's defects and for reactions on top of it, so the groups' amounts can add up to more than a real face holds. One further run has a single group. Where a layer was calculated in two cells, and its lone fragment binds more strongly in the wider one than in the narrower, that gain is left out, as is any smaller repulsion."}, "checks_against_measurements": ["This model missed our pass mark against published processes (70% of each outcome right, and temperatures within 50 K, better than guessing their median and 75% in order). So did an earlier version, whose cases guided its changes. It ran at its own doses, on flat faces, and is fitted to no case, but wasn't built blind to any. Growth counted, self-limited or not, at any temperature that the paper tried, unless one foreign solid stayed favoured. The figures are rev-vdW-DF2's. Its new cases are too few for a pass. Of 6 processes that grew the metal, it grew it in 3, but all of those are just old cases with one more dose. In 6 that grew an oxide or a nitride, it grew no metal, but nothing else either. For 7 precursors, its temperatures of decomposition were a mean 219 K from the published ones (42% of the absolute temperature; +162 K with its sign), or 120 K (23%; +40 K) if their carbon can become graphite, against 85 K for guessing their median. Many of the published ones are only upper bounds, and one is disputed. On the old cases, which are no test of the changes, it grew the metal in 19 of the 24 that did (RPBE in 4, and rev-vdW-DF2 in 2 if every adsorbate crowds every other), and wrongly in 3 of the 11 that didn't. It was off by 78 K (16%; +58 K) in 18 lowest reported temperatures of growth, against 47 K for guessing, and by 267 K (50%; +255 K) in 8 of decomposition, or 126 K (24%; +37 K) with graphite, against 86 K. Temperatures outside 50 to 650 °C count as those ends, and without graphite 9 of the 15 precursors didn't decompose below 650 °C. Most of the processes that grew the metal burn the ligands of Ru, Rh or Ir, and none confirms the model's growth from a chloride, or of a silicide or an aluminide.", "Against the tabulated enthalpies of 26 whole reactions of 12 precursors (halides, carbonyls and RuO₄), for each molecule of precursor, the mean absolute error was 1.57 eV (47% of the mean size) in rev-vdW-DF2, 1.59 (47%) in r²SCAN+rVV10, 1.94 (57%) in optB88-vdW and 1.76 (52%) in RPBE. Every one was too far uphill in every method, so the methods' spread doesn't show this error. VASP repeated three of them in all but RPBE, and was a further 0.05 to 0.36 eV uphill (2% to 13% of the error). In rev-vdW-DF2, 93 differences between them of over 0.3 eV (5.1 on average) were 15% off, and 95% had the right sign. So rev-vdW-DF2 missed our pass mark (0.5 eV and 15%). For 3 that burn two precursors' ligands, the mean absolute error was 5.53 eV (8.9% of the mean size) in rev-vdW-DF2, 4.46 (7.1%) in r²SCAN+rVV10, 5.67 (9.1%) in optB88-vdW and 4.88 (7.8%) in RPBE. So rev-vdW-DF2 missed our pass mark (the same).", "Against 15 barriers of small molecules on Ru, Rh, Ir and NiAl, derived from measurements (three are those of functionals that match molecular beams, one of them RPBE), the mean absolute error was 0.41 eV (46% of the mean size) in rev-vdW-DF2, 0.50 (55%) in r²SCAN+rVV10, 0.35 (39%) in optB88-vdW and 0.16 (18%) in RPBE. On average rev-vdW-DF2 put the 7 from the gas 0.56 eV (77%) too low, the 5 splittings on the surface 0.29 eV (31%) too low and the 3 recombinations 0.28 eV (22%) too high. In rev-vdW-DF2, 29 differences between them of over 0.2 eV (0.87 on average) were 58% off, and 86% had the right sign. So rev-vdW-DF2 missed our pass mark (0.2 eV and 25%, with differences under 50% off and 85% right in sign). RPBE met it. Trends between faces are barely tested. No measured case had a halogen, a precursor or a large ligand, or was on Mo or a silicide.", "Against 9 binding energies of H, O and small molecules on Ru, Rh and Ir, derived from measurements, the mean absolute error was 0.33 eV (29% of the mean size) in rev-vdW-DF2, 0.49 (43%) in r²SCAN+rVV10, 0.33 (29%) in optB88-vdW and 0.29 (25%) in RPBE. In rev-vdW-DF2, all of them were too strong. RPBE's error is mostly that of NH₃ and two alkanes, which it binds too weakly or not at all. In rev-vdW-DF2, 7 differences between them of over 0.2 eV (0.61 on average) were 25% off, and 100% had the right sign. So rev-vdW-DF2 missed our pass mark (0.2 eV and 25%, with differences under 50% off and 85% right in sign). Trends between faces are barely tested. No measured case had a halogen, a precursor or a large ligand, or was on Mo or a compound."], "this_network": {"fragments": 76, "steps": {"with a saddle": 103, "with no saddle on their lowest proposed path": 2, "with an estimated top": 1}, "layers": 15}, "how_steps_are_given": "Each functional's list is the reaction energy and the barrier (electronic, in eV), and log10 of the rate constant per second at 200, 300 and 400 °C. All are for the bare face, and count from reactants that lie apart, so crowding changes them. A rate is the constant times each reactant's coverage, and a landing's is for one site at its dose's pressure. The bonds and the prefactor are rev-vdW-DF2's, and the prefactor goes with the electronic barrier at 300 °C. The lists of fastest steps rank only scissions, chosen transfers and desorption, and not additions or most other reverse steps, which may be faster.", "cycle": {"simulation": "rev-vdW-DF2's at 575 °C", "outcome": "self-limited growth, off the film's composition, with solid C favoured", "its last cycle's balance for each Ni atom, to two figures, without traces but with side reactions, which an endless supply of gas can make huge": "Ni(acac)2(g) + Si2H6(g) → NiSi2(s) + 0.046 CH2CCHCCH(g) + 0.61 CH3CCH(g) + 2 C2H2(g) + 4 CO(g) + 6.7 H2(g)", "route": "One closed route along that cycle's net flows, for one unit of NiSi2. Others run beside it, so its net reaction needn't be the balance.", "net": {"reaction": "Ni(acac)2(g) + Si2H6(g) → NiSi2(s) + 3 C2H2(g) + 4 CO(g) + 7 H2(g)", "electronic energy, and free energy at 200, 300 and 400 °C with each gas at 1 bar, in eV": {"rev-vdW-DF2": [11.82, 2.36, 0.7, -0.97], "r²SCAN+rVV10": [13.04, 3.58, 1.92, 0.25], "optB88-vdW": [11.78, 2.32, 0.66, -1.0], "RPBE": [10.55, 1.09, -0.57, -2.24]}, "agreement": "The functionals disagree on the sign at 300 °C, where they differ by up to 2.49 eV, or 259% of its mean size.", "by_other_methods": {"about": "Enthalpy at 298 K, partly from measurement. The gases and the solid's free atoms are in each method, in Gaussians, with rev-vdW-DF2's vibrations. The atoms condense by their elements' measured enthalpies of sublimation (CRC Handbook, 2000), and a compound forms from its elements in rev-vdW-DF2. It has no spin–orbit coupling, whose lowering of a heavy atom would put deposition further downhill. No rate or simulation uses it. Against the tabulated enthalpies of 12 reductions of gaseous halides and oxides by H₂, the mean absolute error was 0.46 eV (20% of the mean size) in ωB97M-V, 0.55 (23%) in ωB97M(2) and 0.35 (15%) in CCSD(T). So ωB97M-V missed our pass mark (0.5 eV and 15%). On the 26 reactions by which the slabs' methods were checked, the mean absolute error was 0.72 eV (21% of the mean size) in ωB97M-V, 0.85 (25%) in ωB97M(2) and 0.32 (9.4%) in CCSD(T). On the 3 that burn ligands, the mean absolute error was 1.68 eV (2.7% of the mean size) in ωB97M-V, 1.68 (2.7%) in ωB97M(2) and 0.32 (2.1%) in CCSD(T) (on the 1 that gave a value). No scored case had Rh or Ir. The double hybrid ωB97M(2) can break down on Ni and Co complexes: it gives 4.0 eV for Ni(CO)4 → Ni + 4 CO, over twice CCSD(T)'s 1.9. No scored case had Co.", "enthalpy_at_25_°C_eV": {"CCSD(T)": 8.45, "ωB97M-V": 8.96, "ωB97M(2)": 9.29}}}, "doses": [{"dose": "Ni(acac)2", "sum": "Ni(acac)2(g) + C2* + 2 Si* → NiSi2(s) + 1/2 CH2CCC* + 3 C2H2(g) + 4 CO(g) + 7/2 H2(g)", "steps": [{"step": "Ni(acac)2(g) → Ni(acac)2*", "rev-vdW-DF2": [-2.47, 0.0, 3.7, 3.7, 3.6], "r²SCAN+rVV10": [-2.86, 0.0, 3.7, 3.7, 3.6], "optB88-vdW": [-2.65, 0.0, 3.7, 3.7, 3.6], "RPBE": [-0.01, 0.0, -3.5, -3.4, -3.3]}, {"step": "Ni(acac)2* → Ni(acac)* + acac*", "note": "Its top is the highest of several saddles.", "rev-vdW-DF2": [-2.69, 0.05, 11.9, 12.0, 12.0], "r²SCAN+rVV10": [-2.8, 0.0, 13.0, 13.1, 13.1], "optB88-vdW": [-2.44, 0.07, 11.7, 11.8, 11.9], "RPBE": [-2.45, 0.22, 10.1, 10.5, 10.8], "bonds_at_the_saddle": "Ni–O 1.95 Å", "log10_prefactor": 12.4}, {"step": "Ni(acac)* → Ni* + acac*", "note": "Its lowest proposed path had no saddle. Any further barrier is the height of a pose on that path over the lowest one.", "rev-vdW-DF2": [-0.37, 0.15, 11.6, 11.9, 12.2], "r²SCAN+rVV10": [-0.41, 0.16, 11.5, 11.9, 12.2], "optB88-vdW": [-0.39, 0.12, 11.9, 12.2, 12.5], "RPBE": [-0.25, 0.08, 12.4, 12.6, 12.8], "log10_prefactor": 13.3}, {"step": "acac* → CH3C(O)CHC(CH2)O* + H*", "times": "1/2", "rev-vdW-DF2": [-0.23, 0.78, 5.7, 6.9, 7.7], "r²SCAN+rVV10": [-0.35, 0.81, 5.3, 6.6, 7.4], "optB88-vdW": [-0.24, 0.78, 5.7, 6.9, 7.7], "RPBE": [-0.14, 0.84, 5.0, 6.3, 7.2], "bonds_at_the_saddle": "C–H 1.50 Å", "log10_prefactor": 13.7}, {"step": "CH3C(O)CHC(CH2)O* → CH3CCHC(CH2)O* + O*", "times": "1/2", "rev-vdW-DF2": [-0.69, 0.74, 5.6, 7.0, 7.9], "r²SCAN+rVV10": [-0.77, 0.78, 5.2, 6.6, 7.6], "optB88-vdW": [-0.7, 0.73, 5.7, 7.0, 8.0], "RPBE": [-0.58, 0.93, 3.7, 5.4, 6.6], "bonds_at_the_saddle": "C–O 1.95 Å", "log10_prefactor": 13.5}, {"step": "acac* → CH3C(CH)O* + CH3CO*", "times": "3/2", "rev-vdW-DF2": [-0.45, 0.75, 5.6, 6.9, 7.9], "r²SCAN+rVV10": [-0.6, 0.79, 5.2, 6.6, 7.6], "optB88-vdW": [-0.43, 0.69, 6.3, 7.5, 8.4], "RPBE": [-0.65, 0.6, 7.2, 8.3, 9.0], "bonds_at_the_saddle": "C–C 2.30 Å", "log10_prefactor": 13.6}, {"step": "CH3CCHC(CH2)O* → CH3CCHCCH2* + O*", "times": "1/2", "rev-vdW-DF2": [-1.31, 1.13, 2.2, 4.2, 5.7], "r²SCAN+rVV10": [-1.45, 1.21, 1.4, 3.5, 5.1], "optB88-vdW": [-1.34, 1.05, 3.1, 5.0, 6.3], "RPBE": [-1.36, 0.94, 4.2, 5.9, 7.1], "bonds_at_the_saddle": "C–O 2.30 Å", "log10_prefactor": 14.2}, {"step": "CH3CCHCCH2* → CH3CCHCCH* + H*", "times": "1/2", "rev-vdW-DF2": [-0.22, 1.01, 4.3, 6.0, 7.1], "r²SCAN+rVV10": [-0.39, 1.03, 4.1, 5.8, 7.0], "optB88-vdW": [-0.22, 0.99, 4.5, 6.1, 7.3], "RPBE": [-0.09, 0.97, 4.8, 6.3, 7.4], "bonds_at_the_saddle": "C–H 1.56 Å", "log10_prefactor": 14.8}, {"step": "CH3CCHCCH* → CH3CCHC* + CH*", "times": "1/2", "rev-vdW-DF2": [0.33, 1.7, -4.2, -1.1, 1.1], "r²SCAN+rVV10": [0.28, 1.75, -4.7, -1.5, 0.7], "optB88-vdW": [0.3, 1.66, -3.8, -0.8, 1.3], "RPBE": [0.21, 1.58, -2.9, 0.0, 2.0], "bonds_at_the_saddle": "C–C 2.50 Å", "log10_prefactor": 13.8}, {"step": "CH3C(CH)O* → CH3CCH* + O*", "times": "3/2", "rev-vdW-DF2": [-0.78, 1.05, 1.4, 3.2, 4.6], "r²SCAN+rVV10": [-0.9, 1.19, -0.2, 2.0, 3.5], "optB88-vdW": [-0.8, 1.04, 1.4, 3.3, 4.6], "RPBE": [-0.68, 1.28, -1.1, 1.2, 2.8], "bonds_at_the_saddle": "C–O 1.81 Å", "log10_prefactor": 12.5}, {"step": "CH3CCHC* → CH2CCHC* + H*", "times": "1/2", "rev-vdW-DF2": [0.15, 1.29, -0.2, 1.9, 3.4], "r²SCAN+rVV10": [0.05, 1.27, -0.1, 2.0, 3.5], "optB88-vdW": [0.19, 1.42, -1.6, 0.8, 2.4], "RPBE": [0.41, 1.58, -3.3, -0.7, 1.2], "bonds_at_the_saddle": "C–H 1.55 Å", "log10_prefactor": 13.3}, {"step": "CH2CCHC* → CH2CCC* + H*", "times": "1/2", "rev-vdW-DF2": [-0.2, 1.5, -1.3, 1.3, 3.1], "r²SCAN+rVV10": [-0.38, 1.46, -0.8, 1.7, 3.4], "optB88-vdW": [-0.2, 1.57, -2.1, 0.7, 2.6], "RPBE": [-0.08, 1.64, -2.8, 0.0, 2.1], "bonds_at_the_saddle": "C–H 1.70 Å", "log10_prefactor": 14.5}, {"step": "CH3CCH* → CH2CCH* + H*", "times": "3/2", "rev-vdW-DF2": [0.01, 1.2, 1.1, 3.1, 4.5], "r²SCAN+rVV10": [-0.07, 1.2, 1.1, 3.1, 4.5], "optB88-vdW": [0.02, 1.3, 0.1, 2.2, 3.8], "RPBE": [0.16, 1.39, -0.9, 1.4, 3.1], "bonds_at_the_saddle": "C–H 1.62 Å", "log10_prefactor": 13.6}, {"step": "CH2CCH* → CHCCH* + H*", "times": "3/2", "rev-vdW-DF2": [-0.11, 1.24, 1.3, 3.3, 4.7], "r²SCAN+rVV10": [-0.23, 1.22, 1.5, 3.5, 4.9], "optB88-vdW": [-0.09, 1.28, 0.8, 2.9, 4.4], "RPBE": [0.05, 1.37, -0.1, 2.2, 3.8], "bonds_at_the_saddle": "C–H 1.67 Å", "log10_prefactor": 14.2}, {"step": "CH3CO* → CH3C* + O*", "times": "3/2", "rev-vdW-DF2": [-0.76, 0.59, 7.1, 8.1, 8.9], "r²SCAN+rVV10": [-0.85, 0.6, 6.9, 8.0, 8.7], "optB88-vdW": [-0.78, 0.57, 7.3, 8.3, 9.0], "RPBE": [-0.65, 0.79, 5.0, 6.4, 7.4], "bonds_at_the_saddle": "C–O 1.98 Å", "log10_prefactor": 13.3}, {"step": "CHCCH* → CHC* + CH*", "times": "3/2", "rev-vdW-DF2": [0.71, 1.85, -6.0, -2.7, -0.3], "r²SCAN+rVV10": [0.72, 1.88, -6.3, -2.9, -0.5], "optB88-vdW": [0.69, 1.88, -6.3, -2.9, -0.5], "RPBE": [0.68, 2.02, -7.8, -4.1, -1.5], "bonds_at_the_saddle": "C–C 2.10 Å", "log10_prefactor": 13.6}, {"step": "CH3C* → CH2C* + H*", "times": "3/2", "rev-vdW-DF2": [-0.26, 0.89, 4.4, 5.8, 6.8], "r²SCAN+rVV10": [-0.45, 0.83, 5.0, 6.3, 7.2], "optB88-vdW": [-0.26, 0.9, 4.2, 5.6, 6.7], "RPBE": [-0.15, 1.04, 2.7, 4.4, 5.6], "bonds_at_the_saddle": "C–H 1.59 Å", "log10_prefactor": 13.6}, {"step": "CH2C* → CHC* + H*", "times": "3/2", "rev-vdW-DF2": [0.51, 1.58, -1.6, 1.1, 3.0], "r²SCAN+rVV10": [0.53, 1.68, -2.6, 0.2, 2.2], "optB88-vdW": [0.51, 1.59, -1.7, 1.0, 2.9], "RPBE": [0.53, 1.65, -2.3, 0.5, 2.4], "bonds_at_the_saddle": "C–H 1.90 Å", "log10_prefactor": 15.0}, {"step": "C2* → 2 C*", "rev-vdW-DF2": [0.35, 1.96, -7.2, -3.6, -1.1], "r²SCAN+rVV10": [0.06, 2.13, -9.0, -5.1, -2.3], "optB88-vdW": [0.35, 1.92, -6.8, -3.3, -0.8], "RPBE": [0.31, 1.99, -7.5, -3.8, -1.3], "bonds_at_the_saddle": "C–C 2.45 Å", "log10_prefactor": 13.6}, {"step": "CH* → C* + H*", "times": "2", "rev-vdW-DF2": [0.42, 1.76, -4.0, -1.0, 1.2], "r²SCAN+rVV10": [0.24, 1.87, -5.2, -1.9, 0.4], "optB88-vdW": [0.39, 1.78, -4.2, -1.2, 1.0], "RPBE": [0.43, 1.78, -4.2, -1.2, 1.0], "bonds_at_the_saddle": "C–H 1.73 Å", "log10_prefactor": 14.5}, {"step": "CHC* + H* → C2H2*", "times": "3", "rev-vdW-DF2": [-0.7, 1.15, 1.6, 3.6, 5.1], "r²SCAN+rVV10": [-0.73, 1.25, 0.6, 2.8, 4.4], "optB88-vdW": [-0.7, 1.21, 1.0, 3.2, 4.7], "RPBE": [-0.82, 1.25, 0.6, 2.8, 4.3], "bonds_at_the_saddle": "C–H 1.88 Å", "log10_prefactor": 13.8}, {"step": "C2H2* → C2H2(g)", "times": "3", "rev-vdW-DF2": [2.81, 2.81, -11.8, -6.8, -3.2], "r²SCAN+rVV10": [3.17, 3.17, -15.7, -9.9, -5.9], "optB88-vdW": [2.72, 2.72, -10.8, -5.9, -2.5], "RPBE": [2.24, 2.24, -5.7, -1.7, 1.1], "log10_prefactor": 18.0}, {"step": "C* + O* → CO*", "times": "4", "rev-vdW-DF2": [1.06, 2.01, -8.1, -4.3, -1.7], "r²SCAN+rVV10": [1.48, 2.35, -11.7, -7.3, -4.3], "optB88-vdW": [1.08, 2.03, -8.2, -4.5, -1.8], "RPBE": [0.68, 2.07, -8.6, -4.8, -2.1], "bonds_at_the_saddle": "C–O 2.00 Å", "log10_prefactor": 13.4}, {"step": "CO* → CO(g)", "times": "4", "rev-vdW-DF2": [1.01, 1.01, 5.8, 7.6, 8.7], "r²SCAN+rVV10": [1.08, 1.08, 5.2, 7.0, 8.3], "optB88-vdW": [0.98, 0.98, 6.2, 7.8, 9.0], "RPBE": [0.68, 0.68, 9.4, 10.5, 11.2], "log10_prefactor": 16.5}, {"step": "2 H* → H2*", "times": "7/2", "rev-vdW-DF2": [1.15, 1.33, -0.4, 2.0, 3.7], "r²SCAN+rVV10": [1.43, 1.52, -2.3, 0.4, 2.3], "optB88-vdW": [1.15, 1.39, -1.0, 1.5, 3.2], "RPBE": [1.08, 1.35, -0.6, 1.8, 3.5], "bonds_at_the_saddle": "H–H 0.88 Å", "log10_prefactor": 13.7}, {"step": "H2* → H2(g)", "times": "7/2", "rev-vdW-DF2": [0.07, 0.07, 10.9, 10.9, 10.8], "r²SCAN+rVV10": [0.06, 0.06, 11.0, 11.0, 10.9], "optB88-vdW": [0.08, 0.08, 10.7, 10.7, 10.7], "RPBE": [-0.02, 0.0, 11.8, 11.6, 11.4], "log10_prefactor": 11.5}, {"step": "Ni* → Ni(s)", "reaction_energy_eV": {"rev-vdW-DF2": 0.51, "r²SCAN+rVV10": 0.51, "optB88-vdW": 0.49, "RPBE": 0.59}}, {"step": "1/2 Ni(s) + Si* → 1/2 NiSi2(s)", "times": "2", "reaction_energy_eV": {"rev-vdW-DF2": -0.02, "r²SCAN+rVV10": 0.07, "optB88-vdW": -0.04, "RPBE": 0.0}}]}, {"dose": "Si2H6", "sum": "Si2H6(g) + 1/2 CH2CCC* → 7/2 H2(g) + C2* + 2 Si*", "steps": [{"step": "Si2H6(g) → Si2H6*", "rev-vdW-DF2": [-0.45, 0.0, 5.0, 5.0, 4.7], "r²SCAN+rVV10": [-0.6, 0.0, 5.0, 5.0, 4.9], "optB88-vdW": [-0.31, 0.0, 4.3, 3.8, 3.6], "RPBE": [0.38, 0.38, -3.0, -2.2, -1.6]}, {"step": "CH2CCC* → CH2C* + C2*", "times": "1/2", "rev-vdW-DF2": [0.51, 2.04, -6.9, -3.2, -0.6], "r²SCAN+rVV10": [0.47, 2.25, -9.1, -5.0, -2.1], "optB88-vdW": [0.49, 1.97, -6.1, -2.6, 0.0], "RPBE": [0.43, 1.79, -4.2, -1.0, 1.3], "bonds_at_the_saddle": "C–C 2.08 Å", "log10_prefactor": 14.8}, {"step": "Si2H6* → SiH3SiH2* + H*", "note": "Its lowest proposed path had no saddle. Any further barrier is the height of a pose on that path over the lowest one.", "rev-vdW-DF2": [-1.25, 0.0, 13.0, 13.1, 13.1], "r²SCAN+rVV10": [-1.34, 0.0, 13.0, 13.1, 13.1], "optB88-vdW": [-1.45, 0.0, 13.0, 13.1, 13.1], "RPBE": [-1.41, 0.0, 13.0, 13.1, 13.1], "log10_prefactor": 13.1}, {"step": "SiH3SiH2* → SiH2* + SiH3*", "rev-vdW-DF2": [-0.59, 0.11, 10.5, 10.7, 10.8], "r²SCAN+rVV10": [-0.69, 0.06, 11.1, 11.2, 11.2], "optB88-vdW": [-0.55, 0.29, 8.6, 9.1, 9.5], "RPBE": [-0.55, 0.3, 8.5, 9.0, 9.4], "bonds_at_the_saddle": "Si–Si 3.02 Å", "log10_prefactor": 11.7}, {"step": "CH2C* → CHC* + H*", "times": "1/2", "values": "as above"}, {"step": "CHC* → C2* + H*", "times": "1/2", "rev-vdW-DF2": [-0.03, 0.98, 4.4, 6.0, 7.2], "r²SCAN+rVV10": [-0.16, 0.91, 5.1, 6.6, 7.7], "optB88-vdW": [-0.06, 1.01, 4.1, 5.7, 6.9], "RPBE": [0.04, 1.13, 2.8, 4.7, 6.0], "bonds_at_the_saddle": "C–H 1.85 Å", "log10_prefactor": 14.6}, {"step": "SiH3* → SiH2* + H*", "rev-vdW-DF2": [-0.44, 0.41, 8.4, 9.1, 9.5], "r²SCAN+rVV10": [-0.56, 0.31, 9.4, 9.9, 10.3], "optB88-vdW": [-0.39, 0.54, 7.0, 7.9, 8.6], "RPBE": [-0.4, 0.5, 7.4, 8.2, 8.8], "bonds_at_the_saddle": "Si–H 2.18 Å", "log10_prefactor": 12.6}, {"step": "SiH2* → SiH* + H*", "times": "2", "rev-vdW-DF2": [-0.92, 0.3, 9.6, 10.0, 10.4], "r²SCAN+rVV10": [-1.16, 0.25, 10.1, 10.5, 10.8], "optB88-vdW": [-0.81, 0.41, 8.3, 9.0, 9.5], "RPBE": [-0.87, 0.34, 9.1, 9.6, 10.0], "bonds_at_the_saddle": "Si–H 1.81 Å", "log10_prefactor": 12.7}, {"step": "SiH* → Si* + H*", "times": "2", "rev-vdW-DF2": [-0.28, 0.56, 7.5, 8.5, 9.2], "r²SCAN+rVV10": [-0.32, 0.56, 7.5, 8.5, 9.2], "optB88-vdW": [-0.27, 0.62, 6.9, 8.0, 8.8], "RPBE": [-0.26, 0.6, 7.1, 8.2, 8.9], "bonds_at_the_saddle": "Si–H 2.02 Å", "log10_prefactor": 13.5}, {"step": "2 H* → H2*", "times": "7/2", "values": "as above"}, {"step": "H2* → H2(g)", "times": "7/2", "values": "as above"}]}]}, "competing_reactions": {"fastest_steps_of_each_reactant_and_ligand": {"Ni(acac)2*": [{"step": "Ni(acac)2* → Ni(acac)* + acac*", "values": "as above"}, {"step": "Ni(acac)2* → Ni(CH3C(O)CHC(CH2)O)(acac)* + H*", "note": "Its top is the highest of several saddles.", "rev-vdW-DF2": [-1.86, 0.47, 9.0, 9.6, 10.0], "r²SCAN+rVV10": [-2.04, 0.49, 8.8, 9.4, 9.8], "optB88-vdW": [-1.75, 0.64, 7.1, 8.0, 8.6], "RPBE": [-1.66, 0.74, 6.0, 7.1, 7.9], "bonds_at_the_saddle": "C–H 1.60 Å", "log10_prefactor": 13.6}, {"step": "Ni(acac)2* + H* → Ni(acac)* + Hacac*", "note": "Its top isn't a converged saddle, but is held where a learned potential's was.", "rev-vdW-DF2": [-1.57, 0.71, 4.4, 5.8, 6.7], "r²SCAN+rVV10": [-1.61, 1.01, 1.2, 3.1, 4.4], "optB88-vdW": [-1.23, 0.87, 2.7, 4.3, 5.5], "RPBE": [-1.19, 0.7, 4.5, 5.8, 6.8], "log10_prefactor": 12.0}, {"step": "Ni(acac)2* → Ni(acac)2(g)", "rev-vdW-DF2": [2.47, 2.47, -6.0, -1.5, 1.7], "r²SCAN+rVV10": [2.86, 2.86, -10.2, -4.9, -1.3], "optB88-vdW": [2.65, 2.65, -8.0, -3.1, 0.3], "RPBE": [0.01, 0.01, 13.0, 13.1, 13.1], "log10_prefactor": 20.2}], "Si2H6*": [{"step": "Si2H6* → SiH3SiH2* + H*", "values": "as above"}, {"step": "Si2H6* → Si2H6(g)", "rev-vdW-DF2": [0.45, 0.45, 12.2, 12.9, 13.1], "r²SCAN+rVV10": [0.6, 0.6, 10.6, 11.6, 12.3], "optB88-vdW": [0.31, 0.31, 13.0, 13.1, 13.1], "RPBE": [-0.38, 0.0, 13.0, 13.1, 13.1], "log10_prefactor": 16.9}, {"step": "Si2H6* → 2 SiH3*", "rev-vdW-DF2": [-1.41, 0.53, 7.5, 8.5, 9.1], "r²SCAN+rVV10": [-1.47, 0.53, 7.6, 8.5, 9.1], "optB88-vdW": [-1.6, 0.59, 6.9, 8.0, 8.7], "RPBE": [-1.56, 0.62, 6.6, 7.7, 8.4], "bonds_at_the_saddle": "Si–Si 2.72 Å", "log10_prefactor": 13.1}], "acac*": [{"step": "acac* → CH3C(CH)O* + CH3CO*", "values": "as above"}, {"step": "acac* → CH3C(O)CHC(CH2)O* + H*", "values": "as above"}]}, "the_precursor_alone": {"about": "One dose and purge of the precursor on the clean face at 400 °C, in rev-vdW-DF2's simulation.", "gases_given_off_less_taken_up_per_nm2": {"H2(g)": 3.7, "Ni(acac)2(g)": -1.1, "CH3CCH(g)": 0.14, "CO(g)": 0.064, "C2H2(g)": 0.034, "CH2CCHCCH(g)": 0.0064}, "left_on_each_nm2": {"O*": 4.2, "Si*": 2.6, "Ni*": 1.3, "CHCCH*": 1.1, "CH2CCHCCH*": 0.74, "CH2CCC*": 0.7}, "one_of_its_routes": "Ni(acac)2(g) → Ni* + 2 CH2CCHCCH* + 3 H2(g) + 4 O*", "steps": [{"step": "Ni(acac)2(g) → Ni(acac)2*", "values": "as above"}, {"step": "Ni(acac)2* → Ni(acac)* + acac*", "values": "as above"}, {"step": "Ni(acac)* → Ni* + acac*", "values": "as above"}, {"step": "acac* → CH3C(O)CHC(CH2)O* + H*", "times": "2", "values": "as above"}, {"step": "CH3C(O)CHC(CH2)O* → CH3CCHC(CH2)O* + O*", "times": "2", "values": "as above"}, {"step": "CH3CCHC(CH2)O* → CH3CCHCCH2* + O*", "times": "2", "values": "as above"}, {"step": "CH3CCHCCH2* → CH2CCHCCH2* + H*", "times": "2", "rev-vdW-DF2": [-0.06, 1.06, 2.8, 4.5, 5.7], "r²SCAN+rVV10": [-0.21, 1.08, 2.5, 4.3, 5.6], "optB88-vdW": [-0.03, 1.07, 2.7, 4.4, 5.7], "RPBE": [0.04, 1.22, 1.2, 3.2, 4.6], "bonds_at_the_saddle": "C–H 1.62 Å", "log10_prefactor": 13.9}, {"step": "CH2CCHCCH2* → CH2CCHCCH* + H*", "times": "2", "rev-vdW-DF2": [-0.17, 1.27, 0.5, 2.7, 4.2], "r²SCAN+rVV10": [-0.23, 1.29, 0.3, 2.5, 4.0], "optB88-vdW": [-0.24, 1.28, 0.3, 2.5, 4.1], "RPBE": [-0.19, 1.38, -0.7, 1.7, 3.4], "bonds_at_the_saddle": "C–H 1.66 Å", "log10_prefactor": 13.8}, {"step": "2 H* → H2*", "times": "3", "values": "as above"}, {"step": "H2* → H2(g)", "times": "3", "values": "as above"}]}, "by_thermodynamics": {"about": "Each reactant's most favourable overall reaction by itself or with the film, whatever its rate, among the calculated solids and this network's gases, by rev-vdW-DF2's free energy at 300 °C.", "Ni(acac)2": {"reaction": "25 NiSi(s) + Ni(acac)2(g) → 13 Ni2Si(s) + 2 SiO2(s) + 10 SiC(s) + 7 H2(g)", "electronic energy, and free energy at 200, 300 and 400 °C with each gas at 1 bar, in eV": {"rev-vdW-DF2": [-10.33, -14.33, -14.87, -15.39], "r²SCAN+rVV10": [-12.26, -16.26, -16.8, -17.32], "optB88-vdW": [-11.49, -15.49, -16.03, -16.55], "RPBE": [-6.59, -10.59, -11.13, -11.65]}, "agreement": "The functionals agree on the sign at 300 °C, where they differ by up to 5.67 eV, or 39% of its mean size."}, "Si2H6": {"reaction": "2 NiSi(s) + Si2H6(g) → 2 NiSi2(s) + 3 H2(g)", "electronic energy, and free energy at 200, 300 and 400 °C with each gas at 1 bar, in eV": {"rev-vdW-DF2": [-0.56, -1.57, -1.75, -1.94], "r²SCAN+rVV10": [-0.69, -1.7, -1.88, -2.07], "optB88-vdW": [-0.3, -1.3, -1.49, -1.68], "RPBE": [-0.16, -1.17, -1.35, -1.54]}, "agreement": "The functionals agree on the sign at 300 °C, where they differ by up to 0.53 eV, or 33% of its mean size."}}, "decomposition_in_the_gas": {"method": "Single points in Gaussian bases in our DFT code, on PBE0-D3(BJ) structures, for the single steps that a search with the learned potential OrbMol-v2 found likeliest. Saddles have transition-state theory's rates, and bonds that break without one a ceiling, from rejoining at every collision. The rates are for 10 Pa of the vapour in 100 Pa of N2, and are forward ones alone, so less is lost where the products rejoin. Surfaces, chains and routes of several steps aren't counted, and can be far faster. Against 5 measured rates of silanes' and aluminium alkyls' eliminations at high pressure, the rates were off by a mean factor of 18.1 in ωB97M-V, 19.8 in PBE0-D3(BJ) and 86.0 in r²SCAN-D4. As free-energy barriers, in ωB97M-V, 8 differences between them of over 0.2 eV (0.68 on average) were 29% off, and 100% had the right sign. So ωB97M-V missed our pass mark (tenfold, with differences under 50% off and 85% right in sign). No transition metal's rate was checked, nor the slowing at low pressure. These rates aren't in the simulation.", "Ni(acac)2": {"fastest_at_400_°C": "Ni(acac)2 → Ni(acac)(CH3) + CH3C(O)CHCO", "doubts": ["Some of these results are doubtful; see the notes after them."], "log10 of a ceiling on the calculated channels' forward rate per second at 200, 300 and 400 °C": {"ωB97M-V": [-10.2, -6.0, -3.0], "PBE0-D3(BJ)": [-9.4, -5.3, -2.4], "r²SCAN-D4": [-10.0, -4.3, -0.3], "ωB97M(2)": [-12.4, -6.2, -1.9], "CCSD(T)": [-10.5, -4.7, -0.6]}, "notes_on_the_results": {"doubts": ["The fastest channel, Ni(acac)2 → Ni(acac)(CH3) + CH3C(O)CHCO, needs a change of spin, so its real rate may be lower by many powers of ten.", "ωB97M-V's barrier of Ni(acac)2 → Ni(acac)(CH3) + CH3C(O)CHCO is 31 kJ/mol above CCSD(T)'s 192 (both electronic), so the main value is unsure."]}}, "Si2H6": {"fastest_at_400_°C": "Si2H6 → SiH4 + SiH2", "doubts": ["Some of these results are doubtful; see the notes after them."], "log10 of the calculated channels' forward rate per second at 200, 300 and 400 °C": {"ωB97M-V": [-7.6, -3.8, -1.2], "PBE0-D3(BJ)": [-9.8, -5.4, -2.5], "r²SCAN-D4": [-9.9, -5.5, -2.6], "ωB97M(2)": [-8.0, -4.1, -1.5], "CCSD(T)": [-8.0, -4.1, -1.5]}, "notes_on_the_results": {"doubts": ["This molecule is one of the check's. At 327 °C and high pressure, ωB97M-V's rate for single molecules is 25 times too fast."]}}}}, "simulated_growth": {"about": "Simulated every 25 °C. Growth is the metal's atoms a nm² in the last cycle, and counts from 0.15. It's unlimited, as in chemical vapour deposition, if it's over 30 or if a dose of the precursor by itself still deposits over a quarter as much after 200 to 1,900 s of it, on the shared steps, which lack any traps or routes that this cycle's add. That deposit may then still be changing, by tenfold or more. What one reactant deposits otherwise is named at about that share, and etching is a net loss of the metal. Such rates assume an endless supply of gas. Self-limited growth needn't be saturated, since the cycle may clear the residues that stop a reactant by itself. A window is where growth is self-limited, the metal's share of the deposit is within 9 at.% of the film's, the precursor doesn't go on depositing with its residues, and no foreign solid is named. One is named only if it's favoured at the end of every dose (in unlimited growth, of the precursor's), among the elements and the incomplete set of compounds, nearly all binary, that were calculated. The face also has to hold over one atom a nm² of each of its foreign elements, even if only in whole ligands, so a solid may be favoured within a window too. Of several, the one that gains most for each of its atoms is named, though another may be more stable. Where the cycles swing, and no solid passes that test in all of them, one that passes it in over half of them is named. Wherever growth passed those tests as self-limited, up to five cycles were also run with the precursor's dose 100 times as long, and likewise with that of any co-reactant with Al or Zn. The precursor's part of a deposit is its metal, and that co-reactant's is all the rest. Unless that part was then under 4.5 atoms a nm², or under 7.5 times the usual growth, whole runs followed with the dose 10 and 100 times as long, and one that swings gives its mean. A rise from one length to the next is steep if each usual dose's length adds over 0.15 atoms a nm², and over a quarter of the usual growth. Growth doesn't count as self-limited where that part passes 45 atoms a nm² (80 for the precursor on a metal, with a co-reactant of Si or B, or with one of Al or Zn where the precursor alone deposits under 0.15) with or after a steep rise, even if it then levels off. Where the hundredfold dose gave under 45, but over 13.5 and over 22.5 times the usual growth, a dose 1,000 times as long was run too, which counts only if its own rise is steep. All those runs start from the clean face, which a longer dose can poison sooner, so a rise can be missed. The amounts are given up to 400 °C, and not for the further runs. All four functionals put every checked deposition from a halide, a carbonyl or RuO4 too far uphill, by about half of its enthalpy's mean size, so a lack of growth, or etching, may be false even where they agree.", "doubt": "Any metal from the precursor by itself grows at this compound face's rates, though it would soon cover the face, so such growth may be false. The precursor's carbon has no sink in the model's main runs, so any that stays shuts the face, and limits the growth by assumption. A lack of deposition by the precursor alone, or a window's upper end, is therefore no sign that it's stable. In the other limit, if its carbon can also become graphite with no barrier, which may be too easy, the precursor alone still stops up to 650 °C in rev-vdW-DF2. Other residues, or fragments that don't reach bare C, can still shut the face, so that is no sign of stability either. Near or below the simulated amounts of O*, DFT's layers rebuild the face or react, so their saturation is unsure, and a real face may go on reacting.", "rev-vdW-DF2": {"outcomes": {"50 to 175 °C": "no growth of NiSi, with solid SiO2 favoured", "200 to 300 °C": "no growth of NiSi, with solid C favoured", "325 to 400 °C": "no growth of NiSi, with solid SiO2 favoured", "425 to 550 °C": "no growth of NiSi, with solid C favoured", "575 to 600 °C": "self-limited growth, off the film's composition, with solid C favoured", "625 °C": "unlimited growth, off the film's composition, with solid C favoured", "650 °C": "growth, off the film's composition, with solid C favoured; the deposit rises steeply with a longer dose of Ni(acac)2, to several layers"}, "°C": [100, 150, 200, 250, 300, 350, 400], "Ni in a cycle": [0, 0, 0, 0, 0, 0, 0], "Si in a cycle": [0, 0, 0, 0, 0.0057, 0.0087, 0], "Ni from the precursor alone, with no sink for its carbon": [0, 0, 0, 0, 0, 0, 0], "Ni from the precursor alone, if its residues can form solids, and its carbon graphite, with no barrier": [0, 0, 0, 0, 0, 0, 0.0056], "still_changing_in_the_last_cycle": "375 to 450 °C", "where_the_layer_swings_from_cycle_to_cycle_so_that_the_last_ones'_mean_is_given": "600 to 650 °C", "C left in broken ligands by its first dose": [24, 17, 12, 12, 10, 10, 10], "at_400_°C_where_the_cycles_give_no_growth": {"left_on_each_nm2": {"Si*": 13, "O*": 6.5, "CH2CCC*": 1.6, "CHCCH*": 0.99}, "most_limiting_step": "None was confirmed. Making CHCCH* → CHC* + CH* ten times faster both ways raises the growth a few cycles later from 0.001 to 0.0072, the most of 28 tried that pile up no residue, but that gain fades. Over the last 20 of 200 more cycles the mean growth is 0.00052 with that haste, and 0.00078 without. No other step was followed so long."}}, "r²SCAN+rVV10": {"outcomes": {"50 to 225 °C": "no growth of NiSi, with solid SiO2 favoured", "250 °C": "no growth of NiSi, with solid SiC favoured", "275 to 350 °C": "no growth of NiSi, with solid C favoured", "375 to 500 °C": "no growth of NiSi, with solid SiC favoured", "525 °C": "no growth of NiSi, with solid C favoured", "550 °C": "no growth of NiSi, with solid SiC favoured", "575 to 625 °C": "no growth of NiSi, with solid C favoured", "650 °C": "self-limited growth, off the film's composition, with solid C favoured"}, "°C": [100, 150, 200, 250, 300, 350, 400], "Ni in a cycle": [0, 0, 0, 0, 0, 0, 0], "Si in a cycle": [0, 0, 0, 0, 0, 0, 0], "Ni from the precursor alone, with no sink for its carbon": [0, 0, 0, 0, 0, 0, 0], "Ni from the precursor alone, if its residues can form solids, and its carbon graphite, with no barrier": [0, 0, 0, 0, 0, 0, 0], "still_changing_in_the_last_cycle": "525 °C", "C left in broken ligands by its first dose": [25, 25, 15, 16, 17, 14, 12], "at_400_°C_where_the_cycles_give_no_growth": {"left_on_each_nm2": {"Si*": 13, "O*": 6.5, "CH2CCC*": 1.4, "CHCCH*": 1.2}, "most_limiting_step": "The face is still slowly filling with C, of which the doses remove less than they bring."}}, "optB88-vdW": {"outcomes": {"50 to 175 °C": "no growth of NiSi, with solid SiO2 favoured", "200 to 300 °C": "no growth of NiSi, with solid C favoured", "325 to 425 °C": "no growth of NiSi, with solid SiO2 favoured", "450 to 500 °C": "no growth of NiSi, with solid C favoured", "525 to 625 °C": "self-limited growth, off the film's composition, with solid C favoured", "650 °C": "unlimited growth, off the film's composition, with solid C favoured; the precursor by itself deposits more if its residues can form Ni3C (which is unstable to its elements at 300 °C, and so stands for an impure film)"}, "°C": [100, 150, 200, 250, 300, 350, 400], "Ni in a cycle": [0, 0, 0, 0, 0, 0, 0], "Si in a cycle": [0.025, 0.006, 0, 0, 0, 0, 0], "Ni from the precursor alone, with no sink for its carbon": [0, 0, 0.0075, 0, 0.0056, 0, 0], "Ni from the precursor alone, if its residues can form solids, and its carbon graphite, with no barrier": [0, 0, 0.01, 0, 0.0055, 0, 0], "still_changing_in_the_last_cycle": "450 °C", "C left in broken ligands by its first dose": [25, 15, 17, 16, 12, 11, 11], "at_400_°C_where_the_cycles_give_no_growth": {"left_on_each_nm2": {"Si*": 13, "O*": 6.9, "CH2CCC*": 1.8, "CHCCH*": 0.68}, "most_limiting_step": "None was confirmed. Making CHCCH* → CHC* + CH* ten times faster both ways raises the growth a few cycles later from 0.0024 to 0.0093, the most of 29 tried that pile up no residue, but that gain fades. Over the last 20 of 200 more cycles the mean growth is 0.0016 with that haste, and 0.002 without. No other step was followed so long."}}, "RPBE": {"outcomes": {"50 to 650 °C": "no growth of NiSi"}, "°C": [100, 150, 200, 250, 300, 350, 400], "Ni in a cycle": [0, 0.0092, 0, 0, 0, 0, 0], "Si in a cycle": [0, 0.011, 0.019, 0.054, 0, 0, 0], "Ni from the precursor alone, with no sink for its carbon": [0, 0, 0, 0, 0, 0, 0], "Ni from the precursor alone, if its residues can form solids, and its carbon graphite, with no barrier": [0, 0, 0, 0, 0, 0, 0], "still_changing_in_the_last_cycle": "275 °C", "C left in broken ligands by its first dose": [0, 0, 0, 0, 0, 0, 0], "at_400_°C_where_the_cycles_give_no_growth": {"left_on_each_nm2": {"Si*": 13}, "most_limiting_step": "Ni(acac)2* → Ni(acac)* + acac*, in the dose and purge of Ni(acac)2. Its barrier on the bare face is 0.22 eV. Made ten times faster both ways, it raises the growth a few cycles later from 5.6e-05 to 0.00053, the most of 19 tried that pile up no residue. Over the last 20 of 200 more cycles the mean growth is 0.00038 with that haste, and 5.3e-05 without."}}, "rev-vdW-DF2, if every adsorbate crowds every other": {"50 to 150 °C": "no growth of NiSi, with solid SiO2 favoured", "175 to 225 °C": "no growth of NiSi, with solid C favoured", "250 to 400 °C": "no growth of NiSi, with solid SiO2 favoured", "425 to 500 °C": "no growth of NiSi, with solid SiC favoured", "525 °C": "no growth of NiSi", "550 to 650 °C": "no growth of NiSi; the precursor by itself deposits more if its residues can form Ni3C (which is unstable to its elements at 300 °C, and so stands for an impure film)"}}, "one_simulated_cycle": {"about": "Cycle 100 of rev-vdW-DF2's simulation at 575 °C, on each nm². Only the largest amounts are given.", "doses": [{"dose": "Ni(acac)2", "gases_given_off_less_taken_up": {"CO(g)": 1.1, "H2(g)": 0.85, "Ni(acac)2(g)": -0.27, "C2H2(g)": 0.26, "CH3CCH(g)": 0.17, "CH2CCHCCH(g)": 0.012}, "left_after_its_purge": {"Si*": 12, "C2*": 2.2, "CH2CCC*": 2.2, "C*": 0.18}, "change_in_solids": {"NiSi2(s)": 0.24, "NiSi(s)": 0.027}}, {"dose": "Si2H6", "gases_given_off_less_taken_up": {"H2(g)": 0.97, "C2H2(g)": 0.28, "Si2H6(g)": -0.27}, "left_after_its_purge": {"Si*": 13, "C2*": 2.8, "CH2CCC*": 1.8, "C*": 0.2}, "change_in_solids": {"NiSi2(s)": 0.029, "NiSi(s)": -0.027}}]}, "simulated_window_up_to_400_°C": {"rev-vdW-DF2": "none", "r²SCAN+rVV10": "none", "optB88-vdW": "none", "RPBE": "none", "agreement": "No functional has one.", "rev-vdW-DF2, if every adsorbate crowds every other": "none"}}